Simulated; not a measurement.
{"formula": "ScF3", "space_group": "Pm-3m", "property": "point defect", "of": {"defect": "interstitial H"}, "method": {"name": "HSE06 supercell at one k-point, with the atoms held where r²SCAN left them after a search in PBEsol, and corrected for its size", "program": "VASP 6.6.1, with our DFT code for the band gap and the permittivities, and pydefect 0.10.1 for the correction", "known_error": "Hydrogen's levels were 0.09 eV from measured ones on average in eight semiconductors, though in wide gaps it came out deep where a shallow state is also seen."}, "notes": ["Charges from +1 to −1 were calculated, in a supercell of 48 atoms whose images lie 9.9 Å apart. There, at one mean-value k-point, away from Γ, VASP relaxed eight defect structures with PBEsol, and then, with r²SCAN, the best at each charge that the defect held. A relaxation stops, often at its first step in the second functional, once it is predicted to gain under 4 meV more in the first or 8 meV in the second, and that gain is counted. One that runs out of steps may have up to 50 meV left. The size correction (after Kumagai and Oba) uses a static permittivity of 7.4.", "Only the nearest neighbours are listed, so longer bonds may be left out.", "The remaining notes are on the crystal's structure and ground state.", "The gap of a halide in r²SCAN is typically 25 to 35% too narrow, by our tests."], "caution": "Some of these results are doubtful; see the notes after them.", "structure": {"cell": {"a": 4.03}, "sites": [["Sc", "1a", 0, 0, 0], ["F", "3d", 0.5, 0, 0]], "relaxed_in": "r²SCAN", "starting_structure": "a calculated one from the Materials Project"}, "values": {"host_band_gap_eV": 8.8, "stable_charges": [1, -1], "transition_levels": [{"charges": "+1/-1", "above_valence_band_eV": 6.29, "below_conduction_band_eV": 2.51}]}, "ground_state": {"method": "r²SCAN", "program": "our DFT code", "energy_above_hull_meV_per_atom": 0, "magnetic_order": "none"}, "notes_on_the_results": {"notes": ["VASP then ran HSE06 on three of the defect's structures and on the perfect cell, with the atoms held. Those are the states that were stable in r²SCAN or might become so, and the hybrid hasn't tested any other charge. The valence-band top is the perfect cell's highest level, moved by r²SCAN's step from its k-point to the true top, and the gap of 8.8 eV is HSE06's by our DFT code.", "As the Fermi level rises through the gap, the defect's charge goes from +1 to −1. (+1/−1) lies 6.29 eV above the valence-band top and 2.51 eV below the conduction-band bottom. It takes more than one electron at once (negative U), and there the charge 0 lies 0.19 eV higher.", "Counting from the valence-band top, the study from r²SCAN's energies, in the same gap, has (+1/−1) at 6.09 eV.", "At a charge of +1, it has 2 F at 1.12 to 1.20 Å. At a charge of −1, it has 2 Sc at 1.99 Å and 1 F at 2.27 Å, and one F atom has moved 1.2 Å away from it.", "HSE06 often makes so wide a gap too narrow, by a few tenths of an eV or, in the widest, by over 2 eV, so levels may lie further from one edge or both than is given, and one just inside the true gap may be missed.", "The remaining notes are on the crystal's structure and ground state.", "The crystal's relaxation began in space group R32 with 4 atoms in the primitive cell, and ended within 0.03 Å of the higher symmetry of space group Pm-3m."]}, "run_times": {"this_property": ["Our DFT code, r²SCAN single point (4 atoms, 128 k-points): 5 s on 4 vCPUs (AMD EPYC).", "Our DFT code, HSE06 single point with band energies (4 atoms, 5×5×5 k-mesh, bands at 1 k-point): 17 s on 16 vCPUs (AMD EPYC).", "Our DFT code, r²SCAN single point with band energies (4 atoms, 7×7×7 k-mesh, bands at 4 k-points): 3 s on 4 vCPUs (AMD EPYC).", "Our DFT code, r²SCAN DFPT Γ-point phonons, permittivity and Born charges with their ground state (4 atoms, 128 k-points, further k-points of its own for the field's response): 9 s on 4 vCPUs (AMD EPYC).", "pydefect, finite-size charge corrections, 10 runs: 2 to 4 s each on 4 vCPUs (AMD EPYC), summing to 27 s.", "Its runs, timed or not, include those on the perfect crystal, and the semilocal search for the defect's structures."]}}